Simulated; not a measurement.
{"formula": "Ba2Br3Cl", "space_group": "Pn-3m", "property": "relaxed structure and formation energy", "method": {"name": "r²SCAN+rVV10", "program": "dft"}, "notes": ["A learned potential took the relaxation's first steps, and DFT finished it. No distortion of lower symmetry was looked for, except any that an order of spins or orbitals brings, so the crystal may be unstable against one.", "The hull is built from a list of measured and predicted phases of these elements, in the same method. Most of those were relaxed by a learned potential and then loosely by DFT, which in a few left the potential's cell as it was.", "The formation energy is relative to bcc Ba, solid Br₂ and Cl₂ molecules.", "The gap of a halide in r²SCAN+rVV10 is typically 25 to 35% too narrow, by our tests."], "caution": "Some of these results are doubtful; see the notes after them.", "structure": {"origin_choice": 2, "cell": {"a": 7.579}, "sites": [["Ba", "4b", 0, 0, 0], ["Br", "6d", 0.25, 0.75, 0.75], ["Cl", "2a", 0.25, 0.25, 0.25]], "relaxed_in": "r²SCAN+rVV10", "before_relaxation": {"source": "a calculated one from the Alexandria database", "space_group": "Pn-3m", "origin_choice": 2, "cell": {"a": 7.71}, "sites": [["Ba", "4b", 0, 0, 0], ["Br", "6d", 0.25, 0.75, 0.75], ["Cl", "2a", 0.25, 0.25, 0.25]]}}, "values": {"formation_energy_eV_per_atom": -2.641, "energy_above_hull_meV_per_atom": 52, "cohesive_energy_eV_per_atom": 4.34, "band_gap_eV": 5.27, "gap_is_direct": true, "least_direct_gap_eV": 5.27, "density_g_per_cm3": 4.19, "volume_Å3_per_atom": 36.27, "magnetic_order": "none", "dimensions_of_bonding": 3, "is_polar": false, "nearest_neighbours_Å": {"Ba–Br": 3.28, "Ba–Cl": 3.28}, "neighbours": {"Ba": "2 Cl at 3.28 Å and 6 Br at 3.28 Å [BaCl₂Br₆ cube]", "Br": "4 Ba at 3.28 Å", "Cl": "4 Ba at 3.28 Å"}, "lowest_mixture_of_other_formulas": [{"formula": "BaBr2", "space_group": "Pnma", "share_of_atoms": 0.5, "formation_energy_eV_per_atom": -2.556, "structure_is_from": "the Materials Project"}, {"formula": "BaBrCl", "space_group": "Pnma", "share_of_atoms": 0.5, "formation_energy_eV_per_atom": -2.83, "structure_is_from": "the Materials Project"}], "energy_above_that_mixture_meV_per_atom": 52}, "notes_on_the_results": {"notes": ["Through its 6 Br and 2 Cl, Ba shares edges with 12 Ba.", "Another structure of this formula, one from OQMD in space group P-4m2, lies 2 meV per atom below the crystal, which counts as a tie, and has nearly the same volume.", "No moments survive from a start with parallel spins.", "The band gap is direct, at Γ."], "on_the_method": {"known_error": "On compounds with a large volume per atom in our tests, it missed measured formation enthalpies by 0.06 eV per atom and volumes by 1.7% on average. Its competing phases and elements may have used any of our builds. Put on one zero, their energies agreed within 0.13 meV per atom in nine of ten, but about one magnetic run in fifty ended in another state."}}, "run_times": {"relaxation_and_ground_state": ["The learned potential PET-MAD, first guess at the structure, which DFT may not use (12 atoms): 11 s on 4 vCPUs (AMD EPYC).", "r²SCAN+rVV10 single point (12 atoms, 3×3×3 k-mesh, spin-polarised): 15 s on 4 vCPUs (Intel Xeon).", "r²SCAN+rVV10 relaxation (12 atoms, 3×3×3 k-mesh, 4 steps): 12 s on 4 vCPUs (Intel Xeon).", "r²SCAN+rVV10 relaxation (12 atoms, 5×5×5 k-mesh, 2 steps): 9 s on 16 vCPUs (Intel Xeon).", "r²SCAN+rVV10 single point with band energies, 2 runs (12 atoms, 3×3×3 k-mesh): 7 s (bands at 2 k-points) and 12 s (bands at 14 k-points) on 4 vCPUs (Intel Xeon).", "Together these used 6.2 vCPU-minutes."]}}